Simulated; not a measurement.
{"pair": "B–P", "atomic_numbers": [5, 15], "series": ["Short-range repulsion between B and another atom", "Short-range repulsion between P and another atom"], "about": "The energy of two neutral atoms as they're pushed together, over that of the separate atoms in the same method. It sets how an ion scatters and slows in plasma etching, sputtering and implantation. Each value is that of the lowest electronic state found with the nuclei at rest. A real collision can be too fast to stay in that state, and can eject electrons, and in a solid the neighbours change the last few eV.", "method": "All-electron calculations in PySCF, spin-unrestricted, with scalar relativity (spin-free X2C), Gaussian nuclei, density fitting and no spin–orbit coupling. The basis is Dyall's uncontracted all-electron triple-zeta one, to which we added even-tempered diffuse functions, and d and f functions in its gaps. It has no counterpoise correction. Of the functionals, r²SCAN is the main one, and only ωB97M-V has a term for dispersion.", "search": "At each distance r²SCAN searched the spins and the numbers of filled σ, π, δ and φ orbitals, in the like double-zeta basis, with real orbitals and the symmetry C2v. It moved one electron at a time, tried the neighbouring distances' configurations and orbitals, and tried opposite spins on the two atoms. The other methods ranked up to twelve of its configurations within 2 eV of its lowest, in that basis. Its own lowest few and each of theirs were then run in the triple-zeta basis, where each method gives its lowest. They all start from r²SCAN's orbitals, so they can miss a state that it puts higher or lacks, as where Hartree–Fock would part the two spins further, or slide into another of the same symmetry. No solution's stability was tested, so one may be a saddle point, and too high. For each free atom, up to eight within 2 eV were run in every method. A d-block atom was also run from every high-spin filling of its s and d orbitals, and of their hybrids. Under about 100 eV, Hartree–Fock then made a like search of its own for the pair, and gives the lower of its two results. MP2 and CCSD(T) weren't run on that search's states.", "correlated_methods": "CCSD(T) is unrestricted MP2 in the triple-zeta basis, plus the difference between CCSD(T) and MP2 in the double-zeta one, without its highest empty orbitals. For the pair it's the lowest over the configurations that are lowest in r²SCAN, ωB97M-V or MP2. A run with an amplitude over 0.6 has broken down, and isn't counted, for the pair or for an atom. CCSD(T) also needs the same Hartree–Fock determinant in both bases. So under 100 eV it isn't given where a jump in the difference between their MP2 correlation energies suggests otherwise, as at about 0.2% of points. MP2 and CCSD(T) correlate all 20 electrons.", "formulas": "ZBL, Kr–C and Molière aren't calculations of this pair. They're the general screened Coulomb formulas that simulators of sputtering and implantation use, with the last two on Firsov's screening length, as in SDTrimSP's manual (Mutzke et al., report IPP 2019-02).", "numerical_checks": "A sample of 89 pairs was searched again, about twice as widely. Atoms with open d shells are the hardest to search, and there is one such atom in 39 of those pairs, and two in 14. Of the sample's 1845 distances, the second search was over 0.05 eV lower at 5 (at worst by 0.08 eV, for Mg–La at 2.2 Å, or 4% of its energy of 2.11 eV), and the first at 4 (at worst by 0.12 eV, for Br–Zr at 2 Å, or 7.1% of its energy of -1.67 eV). At 24 test geometries of 12 pairs, a much finer grid, exact integrals on the same density, and dropping fewer nearly dependent functions each moved r²SCAN's repulsion by at most 0.004 eV, and at most 0.7%.", "lab_check": "This sort of pair hasn't been checked against measurements, which we have only for pairs of noble gases. Pairs of noble gases missed our check against 26 curves of 14 pairs, which were fitted to the scattering of fast beams between 1954 and 1974, and mostly come from one review (Leonas, Sov. Phys. Usp. 15, 266 (1973)). At the middles of those curves, from 0.4 to 78 eV, r²SCAN's closest approach is off by a mean 5.4% (the mark was 5%, the signed mean is +3.7% and the worst 13%), CCSD(T)'s by 5.4% and the ZBL formula's by 9.7%. In its changes between pairs, of a mean 0.61 Å, r²SCAN is off by 21% (the mark was a third), with the right sign in 219 of the 222 over 0.1 Å.", "doubts": ["Some of these results are doubtful; see the notes after them."], "free_atoms_in_r²SCAN": {"B": {"spin": 1, "highest_filled_level_eV": -4.58}, "P": {"spin": 3, "highest_filled_level_eV": -6.68}}, "energies_eV": [{"distance_Å": 0.07, "r²SCAN": 9751.3, "LDA": 9747.4, "PBE0": 9751.8, "ωB97M-V": 9753.7, "Hartree–Fock": 9757.2, "MP2": 9752.6, "CCSD(T)": 9753.1, "ZBL": 9445.1, "Kr–C": 9868.1, "Molière": 9386.6}, {"distance_Å": 0.1, "r²SCAN": 5796.9, "LDA": 5792.5, "PBE0": 5796.9, "ωB97M-V": 5798.4, "Hartree–Fock": 5801.8, "MP2": 5797.4, "CCSD(T)": 5798.2, "ZBL": 5572.8, "Kr–C": 5862.0, "Molière": 5590.4}, {"distance_Å": 0.125, "r²SCAN": 4077.6, "LDA": 4073.0, "PBE0": 4077.3, "ωB97M-V": 4078.5, "Hartree–Fock": 4081.9, "MP2": 4077.6, "CCSD(T)": 4078.3, "ZBL": 3907.9, "Kr–C": 4131.6, "Molière": 3948.3}, {"distance_Å": 0.15, "r²SCAN": 3017.8, "LDA": 3012.5, "PBE0": 3017.5, "ωB97M-V": 3018.4, "Hartree–Fock": 3022.4, "MP2": 3018.1, "CCSD(T)": 3018.4, "ZBL": 2875.2, "Kr–C": 3057.1, "Molière": 2925.9}, {"distance_Å": 0.2, "r²SCAN": 1837.7, "LDA": 1832.2, "PBE0": 1837.6, "ωB97M-V": 1838.1, "Hartree–Fock": 1844.2, "MP2": 1838.6, "CCSD(T)": 1839.4, "ZBL": 1707.5, "Kr–C": 1842.4, "Molière": 1768.2}, {"distance_Å": 0.25, "r²SCAN": 1217.3, "LDA": 1212.2, "PBE0": 1217.5, "ωB97M-V": 1217.9, "Hartree–Fock": 1224.2, "MP2": 1218.9, "CCSD(T)": 1219.6, "ZBL": 1098.4, "Kr–C": 1207.4, "Molière": 1165.1}, {"distance_Å": 0.3, "r²SCAN": 836.7, "LDA": 832.2, "PBE0": 836.7, "ωB97M-V": 837.0, "Hartree–Fock": 842.5, "MP2": 837.7, "CCSD(T)": 838.4, "ZBL": 744.8, "Kr–C": 835.7, "Molière": 814.9}, {"distance_Å": 0.35, "r²SCAN": 586.6, "LDA": 582.7, "PBE0": 586.5, "ωB97M-V": 586.7, "Hartree–Fock": 591.3, "MP2": 587.0, "CCSD(T)": 587.6, "ZBL": 524.9, "Kr–C": 601.2, "Molière": 595.5}, {"distance_Å": 0.4, "r²SCAN": 418.6, "LDA": 415.1, "PBE0": 418.5, "ωB97M-V": 418.6, "Hartree–Fock": 422.6, "MP2": 418.7, "CCSD(T)": 419.2, "ZBL": 381.0, "Kr–C": 445.0, "Molière": 449.9}, {"distance_Å": 0.45, "r²SCAN": 304.3, "LDA": 301.1, "PBE0": 304.3, "ωB97M-V": 304.3, "Hartree–Fock": 307.9, "MP2": 304.3, "CCSD(T)": 304.8, "ZBL": 283.3, "Kr–C": 336.7, "Molière": 348.7}, {"distance_Å": 0.5, "r²SCAN": 225.6, "LDA": 222.6, "PBE0": 225.5, "ωB97M-V": 225.5, "Hartree–Fock": 228.9, "MP2": 225.5, "CCSD(T)": 226.0, "ZBL": 214.9, "Kr–C": 259.4, "Molière": 275.8}, {"distance_Å": 0.6, "r²SCAN": 131.4, "LDA": 128.8, "PBE0": 131.4, "ωB97M-V": 131.3, "Hartree–Fock": 134.5, "MP2": 131.4, "CCSD(T)": 131.9, "ZBL": 129.7, "Kr–C": 160.6, "Molière": 180.3}, {"distance_Å": 0.7, "r²SCAN": 82.11, "LDA": 79.79, "PBE0": 82.1, "ωB97M-V": 81.97, "Hartree–Fock": 84.99, "MP2": 82.13, "CCSD(T)": 82.55, "ZBL": 82.31, "Kr–C": 104.0, "Molière": 122.9}, {"distance_Å": 0.8, "r²SCAN": 53.49, "LDA": 51.54, "PBE0": 53.49, "ωB97M-V": 53.32, "Hartree–Fock": 56.26, "MP2": 53.54, "CCSD(T)": 53.9, "ZBL": 54.24, "Kr–C": 69.66, "Molière": 86.08}, {"distance_Å": 0.9, "r²SCAN": 34.71, "LDA": 33.01, "PBE0": 34.71, "ωB97M-V": 34.53, "Hartree–Fock": 37.43, "MP2": 34.76, "CCSD(T)": 35.05, "ZBL": 36.8, "Kr–C": 48.0, "Molière": 61.51}, {"distance_Å": 1.0, "r²SCAN": 21.33, "LDA": 19.74, "PBE0": 21.31, "ωB97M-V": 21.14, "Hartree–Fock": 24.02, "MP2": 21.37, "CCSD(T)": 21.6, "ZBL": 25.55, "Kr–C": 33.84, "Molière": 44.59}, {"distance_Å": 1.1, "r²SCAN": 11.81, "LDA": 10.3, "PBE0": 11.79, "ωB97M-V": 11.65, "Hartree–Fock": 14.51, "MP2": 11.88, "CCSD(T)": 12.06, "ZBL": 18.08, "Kr–C": 24.31, "Molière": 32.69}, {"distance_Å": 1.2, "r²SCAN": 5.389, "LDA": 3.952, "PBE0": 5.394, "ωB97M-V": 5.267, "Hartree–Fock": 8.118, "MP2": 5.482, "CCSD(T)": 5.641, "ZBL": 13.0, "Kr–C": 17.74, "Molière": 24.18}, {"distance_Å": 1.3, "r²SCAN": 1.311, "LDA": -0.063, "PBE0": 1.349, "ωB97M-V": 1.246, "Hartree–Fock": 3.966, "MP2": 1.416, "CCSD(T)": 1.554, "ZBL": 9.48, "Kr–C": 13.12, "Molière": 18.01}, {"distance_Å": 1.4, "r²SCAN": -1.094, "LDA": -2.423, "PBE0": -1.024, "ωB97M-V": -1.101, "Hartree–Fock": 0.976, "MP2": -1.011, "CCSD(T)": -0.881, "ZBL": 6.997, "Kr–C": 9.808, "Molière": 13.5}, {"distance_Å": 1.5, "r²SCAN": -2.548, "LDA": -3.66, "PBE0": -2.434, "ωB97M-V": -2.357, "Hartree–Fock": -0.722, "MP2": -2.093, "CCSD(T)": -1.906, "ZBL": 5.221, "Kr–C": 7.398, "Molière": 10.17}], "closest_approach": {"about": "The turning point of a head-on collision with that energy in the centre-of-mass frame, by interpolating each method's energies.", "values": [{"energy_eV": 1, "distance_Å": {"r²SCAN": 1.31, "LDA": 1.268, "PBE0": 1.312, "ωB97M-V": 1.308, "Hartree–Fock": 1.399, "MP2": 1.314, "CCSD(T)": 1.318, "ZBL": 2.136, "Kr–C": 2.276, "Molière": 2.37}, "formulas'_errors_in_%_of_r²SCAN's_distance": {"ZBL": 63.0, "Kr–C": 73.7, "Molière": 80.9}, "of_the_methods_but_Hartree–Fock": {"spread_in_%_of_r²SCAN's_distance": 3.8, "against_ZBL": "all stop the atoms closer together"}}, {"energy_eV": 3, "distance_Å": {"r²SCAN": 1.252, "LDA": 1.22, "PBE0": 1.253, "ωB97M-V": 1.25, "Hartree–Fock": 1.328, "MP2": 1.255, "CCSD(T)": 1.259, "ZBL": 1.699, "Kr–C": 1.838, "Molière": 1.948}, "formulas'_errors_in_%_of_r²SCAN's_distance": {"ZBL": 35.7, "Kr–C": 46.7, "Molière": 55.6}, "of_the_methods_but_Hartree–Fock": {"spread_in_%_of_r²SCAN's_distance": 3.1, "against_ZBL": "all stop the atoms closer together"}}, {"energy_eV": 10, "distance_Å": {"r²SCAN": 1.124, "LDA": 1.104, "PBE0": 1.124, "ωB97M-V": 1.122, "Hartree–Fock": 1.166, "MP2": 1.125, "CCSD(T)": 1.128, "ZBL": 1.283, "Kr–C": 1.393, "Molière": 1.506}, "formulas'_errors_in_%_of_r²SCAN's_distance": {"ZBL": 14.1, "Kr–C": 23.9, "Molière": 34.0}, "of_the_methods_but_Hartree–Fock": {"spread_in_%_of_r²SCAN's_distance": 2.1, "against_ZBL": "all stop the atoms closer together"}}, {"energy_eV": 30, "distance_Å": {"r²SCAN": 0.931, "LDA": 0.92, "PBE0": 0.931, "ωB97M-V": 0.93, "Hartree–Fock": 0.951, "MP2": 0.932, "CCSD(T)": 0.934, "ZBL": 0.955, "Kr–C": 1.036, "Molière": 1.128}, "formulas'_errors_in_%_of_r²SCAN's_distance": {"ZBL": 2.6, "Kr–C": 11.2, "Molière": 21.1}, "of_the_methods_but_Hartree–Fock": {"spread_in_%_of_r²SCAN's_distance": 1.5, "against_ZBL": "all stop the atoms closer together"}}, {"energy_eV": 100, "distance_Å": {"r²SCAN": 0.657, "LDA": 0.651, "PBE0": 0.657, "ωB97M-V": 0.656, "Hartree–Fock": 0.663, "MP2": 0.657, "CCSD(T)": 0.658, "ZBL": 0.656, "Kr–C": 0.709, "Molière": 0.757}, "formulas'_errors_in_%_of_r²SCAN's_distance": {"ZBL": -0.1, "Kr–C": 8.0, "Molière": 15.3}, "of_the_methods_but_Hartree–Fock": {"spread_in_%_of_r²SCAN's_distance": 0.9, "against_ZBL": "they disagree on the sign"}}, {"energy_eV": 300, "distance_Å": {"r²SCAN": 0.4523, "LDA": 0.4506, "PBE0": 0.4523, "ωB97M-V": 0.4523, "Hartree–Fock": 0.4542, "MP2": 0.4523, "CCSD(T)": 0.4526, "ZBL": 0.4401, "Kr–C": 0.4718, "Molière": 0.4816}, "formulas'_errors_in_%_of_r²SCAN's_distance": {"ZBL": -2.7, "Kr–C": 4.3, "Molière": 6.5}, "of_the_methods_but_Hartree–Fock": {"spread_in_%_of_r²SCAN's_distance": 0.4, "against_ZBL": "all stop the atoms farther apart"}}, {"energy_eV": 1000, "distance_Å": {"r²SCAN": 0.2758, "LDA": 0.2751, "PBE0": 0.2758, "ωB97M-V": 0.2758, "Hartree–Fock": 0.2766, "MP2": 0.276, "CCSD(T)": 0.2761, "ZBL": 0.2616, "Kr–C": 0.2748, "Molière": 0.2705}, "formulas'_errors_in_%_of_r²SCAN's_distance": {"ZBL": -5.2, "Kr–C": -0.3, "Molière": -1.9}, "of_the_methods_but_Hartree–Fock": {"spread_in_%_of_r²SCAN's_distance": 0.3, "against_ZBL": "all stop the atoms farther apart"}}, {"energy_eV": 3000, "distance_Å": {"r²SCAN": 0.1505, "LDA": 0.1504, "PBE0": 0.1505, "ωB97M-V": 0.1505, "Hartree–Fock": 0.1507, "MP2": 0.1505, "CCSD(T)": 0.1505, "ZBL": 0.1463, "Kr–C": 0.1517, "Molière": 0.1478}, "formulas'_errors_in_%_of_r²SCAN's_distance": {"ZBL": -2.8, "Kr–C": 0.8, "Molière": -1.8}, "of_the_methods_but_Hartree–Fock": {"spread_in_%_of_r²SCAN's_distance": 0.1, "against_ZBL": "all stop the atoms farther apart"}}]}, "momentum_transfer_cross_section": {"about": "The classical scattering integral of 1 − cos θ over the impact area, at that energy in the centre-of-mass frame, by our own quadrature. A calculated curve counts only where it's positive, so the pair's attraction is left out. The nuclear stopping is the energy that the moving atom loses to one at rest, integrated over the impact area, and so is that area times half its loss in a head-on collision. It's for the elements' mean masses, and leaves out electronic stopping.", "values": [{"energy_eV": 100, "area_Å²": {"r²SCAN": 1.77, "LDA": 1.74, "PBE0": 1.77, "ωB97M-V": 1.77, "Hartree–Fock": 1.82, "MP2": 1.77, "CCSD(T)": 1.78, "ZBL": 1.74, "Kr–C": 2.04, "Molière": 2.39}, "formulas'_errors_in_%_of_r²SCAN's_area": {"ZBL": -1.6, "Kr–C": 15.5, "Molière": 35.0}, "nuclear_stopping": {"B on P": {"energy_in_the_laboratory_eV": 135, "eV_Å²": {"r²SCAN": 91.6, "ZBL": 90.1}}, "P on B": {"energy_in_the_laboratory_eV": 387, "eV_Å²": {"r²SCAN": 262.0, "ZBL": 258.0}}}}, {"energy_eV": 300, "area_Å²": {"r²SCAN": 0.859, "LDA": 0.85, "PBE0": 0.859, "ωB97M-V": 0.858, "Hartree–Fock": 0.868, "MP2": 0.859, "CCSD(T)": 0.86, "ZBL": 0.826, "Kr–C": 0.959, "Molière": 1.05}, "formulas'_errors_in_%_of_r²SCAN's_area": {"ZBL": -3.8, "Kr–C": 11.7, "Molière": 22.1}, "nuclear_stopping": {"B on P": {"energy_in_the_laboratory_eV": 405, "eV_Å²": {"r²SCAN": 133.0, "ZBL": 128.0}}, "P on B": {"energy_in_the_laboratory_eV": 1160, "eV_Å²": {"r²SCAN": 382.0, "ZBL": 367.0}}}}, {"energy_eV": 1000, "area_Å²": {"r²SCAN": 0.348, "LDA": 0.346, "PBE0": 0.348, "ωB97M-V": 0.348, "Hartree–Fock": 0.35, "MP2": 0.349, "CCSD(T)": 0.349, "ZBL": 0.317, "Kr–C": 0.358, "Molière": 0.358}, "formulas'_errors_in_%_of_r²SCAN's_area": {"ZBL": -8.9, "Kr–C": 2.7, "Molière": 2.9}, "nuclear_stopping": {"B on P": {"energy_in_the_laboratory_eV": 1349, "eV_Å²": {"r²SCAN": 180.0, "ZBL": 164.0}}, "P on B": {"energy_in_the_laboratory_eV": 3865, "eV_Å²": {"r²SCAN": 516.0, "ZBL": 470.0}}}}, {"energy_eV": 3000, "area_Å²": {"r²SCAN": 0.122, "LDA": 0.121, "PBE0": 0.122, "ωB97M-V": 0.122, "Hartree–Fock": 0.122, "MP2": 0.122, "CCSD(T)": 0.122, "ZBL": 0.112, "Kr–C": 0.122, "Molière": 0.117}, "formulas'_errors_in_%_of_r²SCAN's_area": {"ZBL": -8.1, "Kr–C": 0.3, "Molière": -3.4}, "nuclear_stopping": {"B on P": {"energy_in_the_laboratory_eV": 4047, "eV_Å²": {"r²SCAN": 189.0, "ZBL": 173.0}}, "P on B": {"energy_in_the_laboratory_eV": 11596, "eV_Å²": {"r²SCAN": 541.0, "ZBL": 497.0}}}}]}, "electronic_states": {"about": "In r²SCAN. The screening is the energy as a share of the bare nuclei's repulsion. The spin is the excess of electrons with one spin over those with the other, or 2S. Where S² is well over S(S + 1), the determinant mixes several spin states, and its spin needn't be the true ground state's. Other methods' spins are given where their lowest configuration's differs. A dipole is positive if the second atom's end is. The next configuration's energy is over the lowest's, and is given only where one that was run lies within 1 eV. It has to differ in its numbers of σ, π, δ or φ electrons, or of doubly filled orbitals.", "values": [{"distance_Å": 0.07, "screening": 0.632, "electrons": "12 σ, 8 π", "spin": 2, "S²": 2.0, "highest_filled_level_eV": -1.96, "dipole_D": 3.17, "spin_in_other_methods": {"Hartree–Fock": 0, "MP2": 0, "CCSD(T)": 0}, "next_configuration_eV": 0.21, "starts_tried": 16}, {"distance_Å": 0.1, "screening": 0.537, "electrons": "12 σ, 8 π", "spin": 2, "S²": 2.0, "highest_filled_level_eV": -2.48, "dipole_D": 4.38, "next_configuration_eV": 0.65, "starts_tried": 14}, {"distance_Å": 0.125, "screening": 0.472, "electrons": "12 σ, 8 π", "spin": 2, "S²": 2.0, "highest_filled_level_eV": -2.52, "dipole_D": 4.44, "starts_tried": 13}, {"distance_Å": 0.15, "screening": 0.419, "electrons": "12 σ, 8 π", "spin": 0, "S²": 0.36, "highest_filled_level_eV": -1.97, "dipole_D": 1.95, "spin_in_other_methods": {"Hartree–Fock": 2}, "next_configuration_eV": 0.6, "starts_tried": 8}, {"distance_Å": 0.2, "screening": 0.34, "electrons": "12 σ, 8 π", "spin": 0, "S²": 0.0, "highest_filled_level_eV": -6.87, "dipole_D": -1.97, "starts_tried": 5}, {"distance_Å": 0.25, "screening": 0.282, "electrons": "12 σ, 8 π", "spin": 0, "S²": 0.0, "highest_filled_level_eV": -9.52, "dipole_D": -1.74, "starts_tried": 5}, {"distance_Å": 0.3, "screening": 0.232, "electrons": "12 σ, 8 π", "spin": 0, "S²": 0.0, "highest_filled_level_eV": -9.08, "dipole_D": -1.35, "starts_tried": 5}, {"distance_Å": 0.35, "screening": 0.19, "electrons": "12 σ, 8 π", "spin": 0, "S²": 0.0, "highest_filled_level_eV": -8.58, "dipole_D": -0.96, "starts_tried": 5}, {"distance_Å": 0.4, "screening": 0.155, "electrons": "12 σ, 8 π", "spin": 0, "S²": 0.0, "highest_filled_level_eV": -8.11, "dipole_D": -0.63, "starts_tried": 5}, {"distance_Å": 0.45, "screening": 0.127, "electrons": "12 σ, 8 π", "spin": 0, "S²": 0.0, "highest_filled_level_eV": -7.73, "dipole_D": -0.33, "starts_tried": 5}, {"distance_Å": 0.5, "screening": 0.104, "electrons": "12 σ, 8 π", "spin": 0, "S²": 0.0, "highest_filled_level_eV": -7.44, "dipole_D": -0.05, "starts_tried": 5}, {"distance_Å": 0.6, "screening": 0.073, "electrons": "12 σ, 8 π", "spin": 0, "S²": 0.0, "highest_filled_level_eV": -7.11, "dipole_D": 0.47, "starts_tried": 5}, {"distance_Å": 0.7, "screening": 0.0532, "electrons": "12 σ, 8 π", "spin": 0, "S²": 0.0, "highest_filled_level_eV": -6.96, "dipole_D": 0.82, "starts_tried": 5}, {"distance_Å": 0.8, "screening": 0.0396, "electrons": "12 σ, 8 π", "spin": 0, "S²": 0.0, "highest_filled_level_eV": -6.96, "dipole_D": 0.87, "starts_tried": 5}, {"distance_Å": 0.9, "screening": 0.0289, "electrons": "12 σ, 8 π", "spin": 0, "S²": 0.0, "highest_filled_level_eV": -7.12, "dipole_D": 0.49, "starts_tried": 5}, {"distance_Å": 1.0, "screening": 0.0197, "electrons": "12 σ, 8 π", "spin": 0, "S²": 0.0, "highest_filled_level_eV": -7.38, "dipole_D": -0.13, "starts_tried": 6}, {"distance_Å": 1.1, "screening": 0.012, "electrons": "12 σ, 8 π", "spin": 0, "S²": 0.0, "highest_filled_level_eV": -7.71, "dipole_D": -0.67, "starts_tried": 8}, {"distance_Å": 1.2, "screening": 0.00599, "electrons": "12 σ, 8 π", "spin": 0, "S²": 0.0, "highest_filled_level_eV": -7.72, "dipole_D": -0.99, "starts_tried": 8}, {"distance_Å": 1.3, "screening": 0.00158, "electrons": "12 σ, 8 π", "spin": 0, "S²": 0.04, "highest_filled_level_eV": -7.3, "dipole_D": -1.04, "spin_in_other_methods": {"Hartree–Fock": 2}, "next_configuration_eV": 0.85, "starts_tried": 8}, {"distance_Å": 1.4, "screening": -0.00142, "electrons": "12 σ, 8 π", "spin": 0, "S²": 0.07, "highest_filled_level_eV": -6.99, "dipole_D": -1.04, "spin_in_other_methods": {"Hartree–Fock": 2}, "next_configuration_eV": 0.27, "starts_tried": 8}, {"distance_Å": 1.5, "screening": -0.00354, "electrons": "13 σ, 7 π", "spin": 2, "S²": 2.01, "highest_filled_level_eV": -6.68, "dipole_D": 0.02, "spin_in_other_methods": {"LDA": 0}, "next_configuration_eV": 0.19, "starts_tried": 11}]}, "convergence_with_the_basis": [{"distance_Å": 0.15, "r²SCAN_eV": {"double_zeta": 3024.1, "triple_zeta": 3017.8, "quadruple_zeta": 3017.3}, "triple_over_quadruple_in_%": 0.0}, {"distance_Å": 0.45, "r²SCAN_eV": {"double_zeta": 305.5, "triple_zeta": 304.3, "quadruple_zeta": 304.2}, "triple_over_quadruple_in_%": 0.0}, {"distance_Å": 0.9, "r²SCAN_eV": {"double_zeta": 35.35, "triple_zeta": 34.71, "quadruple_zeta": 34.67}, "triple_over_quadruple_in_%": 0.1}, {"distance_Å": 1.2, "r²SCAN_eV": {"double_zeta": 5.627, "triple_zeta": 5.389, "quadruple_zeta": 5.373}, "triple_over_quadruple_in_%": 0.3}], "against_VASP": {"about": "How close VASP's PAW files can come. These are other runs than those above: r²SCAN without spin and with Fermi smearing of 0.3 eV, for the pair and its atoms, so that both codes treat spin and occupations alike. The values are free energies. VASP had its PBE-made files, a cubic box of 11 Å and the stated cutoff. Its error is against PySCF with all electrons, and includes those of its frozen cores, its overlapping spheres, its cutoff and its box, and that of PySCF's basis. The box's reached 3.5% in tests with Cs, at 3 eV. VASP's error is given as a percentage only where the all-electron repulsion is over 3 eV. A null is a run that didn't converge or finish, as VASP's may not where its spheres overlap far.", "values": [{"distance_Å": 0.5, "all_electrons_eV": 224.3, "VASP_eV": {"B and P at 400 eV": 172.8, "B_h_GW and P_h at 900 eV": 156.5}, "error_in_%": {"B and P at 400 eV": -23.0, "B_h_GW and P_h at 900 eV": -30.2}}, {"distance_Å": 0.6, "all_electrons_eV": 130.2, "VASP_eV": {"B and P at 400 eV": 117.3, "B_h_GW and P_h at 900 eV": 106.5}, "error_in_%": {"B and P at 400 eV": -9.9, "B_h_GW and P_h at 900 eV": -18.2}}, {"distance_Å": 0.7, "all_electrons_eV": 80.87, "VASP_eV": {"B and P at 400 eV": 80.36, "B_h_GW and P_h at 900 eV": 73.75}, "error_in_%": {"B and P at 400 eV": -0.6, "B_h_GW and P_h at 900 eV": -8.8}}, {"distance_Å": 0.8, "all_electrons_eV": 52.25, "VASP_eV": {"B and P at 400 eV": 54.22, "B_h_GW and P_h at 900 eV": 50.67}, "error_in_%": {"B and P at 400 eV": 3.8, "B_h_GW and P_h at 900 eV": -3.0}}, {"distance_Å": 0.9, "all_electrons_eV": 33.47, "VASP_eV": {"B and P at 400 eV": 34.95, "B_h_GW and P_h at 900 eV": 33.25}, "error_in_%": {"B and P at 400 eV": 4.4, "B_h_GW and P_h at 900 eV": -0.6}}, {"distance_Å": 1.0, "all_electrons_eV": 20.08, "VASP_eV": {"B and P at 400 eV": 20.74, "B_h_GW and P_h at 900 eV": 19.99}, "error_in_%": {"B and P at 400 eV": 3.3, "B_h_GW and P_h at 900 eV": -0.5}}, {"distance_Å": 1.1, "all_electrons_eV": 10.57, "VASP_eV": {"B and P at 400 eV": 10.73, "B_h_GW and P_h at 900 eV": 10.47}, "error_in_%": {"B and P at 400 eV": 1.5, "B_h_GW and P_h at 900 eV": -0.9}}, {"distance_Å": 1.2, "all_electrons_eV": 4.132, "VASP_eV": {"B and P at 400 eV": 4.083, "B_h_GW and P_h at 900 eV": 4.065}, "error_in_%": {"B and P at 400 eV": -1.2, "B_h_GW and P_h at 900 eV": -1.6}}, {"distance_Å": 1.3, "all_electrons_eV": 0.018, "VASP_eV": {"B and P at 400 eV": -0.074, "B_h_GW and P_h at 900 eV": -0.021}}, {"distance_Å": 1.4, "all_electrons_eV": -2.47, "VASP_eV": {"B and P at 400 eV": -2.546, "B_h_GW and P_h at 900 eV": -2.494}}, {"distance_Å": 1.5, "all_electrons_eV": -3.872, "VASP_eV": {"B and P at 400 eV": -3.924, "B_h_GW and P_h at 900 eV": -3.888}}, {"distance_Å": 1.6, "all_electrons_eV": -4.564, "VASP_eV": {"B and P at 400 eV": -4.598, "B_h_GW and P_h at 900 eV": -4.575}}]}, "notes_on_the_results": {"doubts": ["At 0.15 Å a coupled-cluster amplitude is over 0.25, so one determinant describes the pair poorly, and MP2 and CCSD(T) are less sure there."]}, "run_times": ["a free atom's levels in PySCF, in r²SCAN and then Hartree–Fock, to choose its frozen core, 2 runs (1 atoms): 2 to 3 s each on 16 vCPUs (AMD EPYC).", "all-electron runs of a free atom in PySCF: a search of its configurations in r²SCAN, and then LDA, PBE0, ωB97M-V, Hartree–Fock, MP2 and CCSD(T), 2 runs (1 atoms): 6 to 8 s each on 16 vCPUs (AMD EPYC).", "all-electron runs of the pair at each distance in PySCF: a search of its configurations in r²SCAN, and then LDA, PBE0, ωB97M-V, Hartree–Fock, MP2 and CCSD(T) (2 atoms): 373 s on 16 vCPUs (AMD EPYC).", "a search of the pair's configurations, in all-electron Hartree–Fock in PySCF (2 atoms): 37 s on 16 vCPUs (AMD EPYC).", "all-electron r²SCAN single points without spin in PySCF, of the pair and its atoms (2 atoms): 14 s on 16 vCPUs (AMD EPYC)."]}